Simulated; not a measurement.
{"formula": "BaAuTe2", "space_group": "I-42d", "property": "orbital make-up of the electronic states", "method": {"name": "r²SCAN+rVV10, with Löwdin's projections of the states", "program": "our DFT code", "known_error": "In our tests on 61 crystals, our DFT code and VASP agreed within 0.05 eV on a centre and 1 point on a share nine times in ten, but another choice of orbitals often changes a share by 10 to 60% of itself, and typically moves a centre by 0.1 eV, or by 0.3 for an early metal's d and 0.7 for a metal's p."}, "notes": ["Our DFT code projects the states on free atoms' orbitals, made orthogonal by Löwdin's method, and our own script averages over energy, so counts and shares are approximate.", "A shell's centre is the mean energy of the middle 80% of its filled states, over all its element's atoms, and its marks are the means around their 10% and 90% points. Its count includes its share of the bonds, so a formally empty shell has one too.", "Energies are from the Fermi level, and states are counted down to −12 eV, or −17 for Ba 5p, Te 5s and Te 5p. A shell may have gaps between its marks, so its centre is a mean and needn't be a level. Weight in a distant band can pull a mark far out, and the centre too.", "Densities of states are of both spins, and are converged to about 5%, except beside narrow peaks and in dips. Those at the Fermi level are averaged over about 0.1 eV, so beside a steep edge they take in its tail.", "The rest of the states lies in shells that aren't named, such as most elements' outer s, or in no orbital, as between the atoms. Most metals' empty p shells aren't projected on, so their neighbours' counts and shares take in part of that weight.", "The empty d shell of Ba is projected on for the shares, and not for the counts.", "The d shell of Ba is wide enough to take in part of the neighbours' states, so its weight at the Fermi level can be too high.", "These states are calculated without spin–orbit coupling, which would split Au 5d, Ba 5p and Te 5p."], "structure": {"cell": {"a": 8.319, "c": 7.544}, "sites": [["Ba", "4a", 0, 0, 0], ["Au", "4b", 0, 0, 0.5], ["Te", "8d", 0.3276, 0.25, 0.125]], "relaxed_in": "r²SCAN+rVV10", "starting_structure": "a calculated one from the Alexandria database"}, "values": {"filled_shells": {"Ba 5p": {"electrons_per_atom": 6.0, "centre_eV": -13.84, "lower_mark_eV": -14.0, "upper_mark_eV": -13.5}, "Au 5d": {"electrons_per_atom": 9.7, "centre_eV": -4.62, "lower_mark_eV": -5.6, "upper_mark_eV": -2.6}, "Te 5s": {"electrons_per_atom": 1.9, "centre_eV": -11.26, "lower_mark_eV": -11.9, "upper_mark_eV": -8.1}, "Te 5p": {"electrons_per_atom": 4.8, "centre_eV": -2.61, "lower_mark_eV": -5.4, "upper_mark_eV": -0.7}}, "states_at_the_fermi_level_per_eV_per_atom": 0.23, "mean_states_per_eV_per_atom_in_ranges_from_the_fermi_level": {"−1.5 to 0 eV": 0.62, "−0.3 to 0 eV": 0.35, "0 to 0.3 eV": 0.35, "0 to 1.5 eV": 0.16}, "shares_at_the_fermi_level_percent": {"Te 5p": 66, "Au 5d": 16, "Ba 5d": 10, "Te 5s": 3, "the rest": 6}, "states_at_the_fermi_level_per_eV_per_atom_of_its_element": {"Ba 5d": 0.087, "Au 5d": 0.15, "Te 5s": 0.011, "Te 5p": 0.3}}, "ground_state": {"method": "r²SCAN+rVV10", "program": "our DFT code", "energy_above_hull_meV_per_atom": 103, "magnetic_order": "none"}, "notes_on_the_results": {"notes": ["Within 1.5 eV of the Fermi level the density of states, per eV and atom and averaged over about 0.1 eV, is highest (1.12) at −1.15 eV. It stays above half of that from −2.43 to −0.83 eV, which reaches beyond those 1.5 eV. Within 1.5 eV of the Fermi level it is lowest (0.026) at the upper end of that range."]}, "run_times": {"this_property": ["Our DFT code, r²SCAN+rVV10 single point with density of states, 2 runs (8 atoms, 7×7×7 k-mesh, 12×12×12 k-mesh for the density of states): 25 to 31 s each on 16 vCPUs (AMD EPYC).", "Of these, the runs added for the analysis of the shells (methods run: r²SCAN+rVV10) used 6.7 vCPU-minutes.", "Of these, the runs added for the analysis of the Fermi level (methods run: r²SCAN+rVV10) used 8.3 vCPU-minutes.", "A calculation may also rest on runs that weren't added for it."]}}